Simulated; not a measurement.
{"formula": "CaPd6In5", "space_group": "Cmmm", "property": "plasma frequency and Fermi velocity", "method": {"name": "r²SCAN", "program": "Our DFT code and BoltzTraP2 26.3.1", "known_error": "In our tests on 28 metals, its plasma frequencies missed the measured ones by 13% in the median and were mostly too high, most of all in the magnets Fe and FeSn, at 1.7 and 2.6 times the measured."}, "notes": ["BoltzTraP2 interpolated the bands from 2940 irreducible k-points. The sums over the Fermi surface are at 300 K, without spin–orbit coupling. The plasma frequency is Drude's, unscreened. All electrons are taken to have one mean free path λ, which isn't calculated. Correlations that make electrons heavier are left out."], "values": {"plasma_frequency_eV": 5.94, "rms_fermi_velocity_1e5_m_per_s": 8.71, "resistivity_times_mean_free_path_1e-16_ohm_m2": 12.4, "lowest_plasma_frequency_eV": 5.6, "highest_plasma_frequency_eV": 6.41, "resistivity_times_mean_free_path_along_best_axis_1e-16_ohm_m2": 11.0, "resistivity_times_mean_free_path_along_worst_axis_1e-16_ohm_m2": 13.5}, "structure": {"cell": {"a": 4.67, "b": 14.011, "c": 6.59}, "sites": [["Ca", "2a", 0, 0, 0], ["Pd", "4l", 0, 0.5, 0.2659], ["Pd", "8n", 0, 0.1747, 0.2579], ["In", "2d", 0, 0, 0.5], ["In", "4i", 0, 0.3363, 0], ["In", "4j", 0, 0.3367, 0.5]], "relaxed_in": "r²SCAN", "starting_structure": "a calculated one from the Alexandria database"}, "ground_state": {"method": "r²SCAN", "program": "our DFT code", "energy_above_hull_meV_per_atom": 21, "magnetic_order": "none"}, "repeats": [{"of": "a sum over the Fermi surface", "report": ["Fermi surface at 300 K, on the structure that our DFT code relaxed, by BoltzTraP2 on VASP's bands in r²SCAN without spin–orbit coupling.", "The plasma frequency is 6.41 eV along a, 5.77 along b and 5.61 along c, with a root mean square of 5.94. The root-mean-square velocity is 8.70 × 10⁵ m/s. On its own k-mesh and at 300 K, this sum has 0.32 states per eV and atom at the Fermi level.", "With one mean free path for all electrons, the resistivity times that path is 11.0 × 10⁻¹⁶ Ω m² along a, 13.1 along b and 13.5 along c, with a harmonic mean of 12.4.", "Each run chooses its own uniform k-mesh, which here has 20,280 points, so part of any difference from another run may be the mesh's."], "run_times": {"this_calculation": ["BoltzTraP2, band interpolation and Boltzmann transport, 5 runs (12 atoms, 8 bands): from 7 s (70 irreducible k-points) to 63 s (2,940 irreducible k-points) on 4 vCPUs, summing to 1.8 min."]}}], "notes_on_the_results": {"notes": ["The plasma frequency is 6.41 eV along a, 5.77 along b and 5.60 along c, with a root mean square of 5.94. On their own k-mesh, these sums have 0.32 states per eV and atom at the Fermi level.", "The resistivity times λ is 11.0 × 10⁻¹⁶ Ω m² along a, 13.2 along b and 13.5 along c, with a harmonic mean of 12.4."]}, "run_times": {"this_property": ["Our DFT code, r²SCAN single point with band energies, 12 runs (12 atoms, 192 k-points): from 12 s (bands at 70 k-points) to 37 s (bands at 980 k-points) on 16 vCPUs (AMD EPYC), summing to 4.7 min.", "BoltzTraP2, band interpolation and Boltzmann transport, 5 runs (12 atoms, 8 bands): from 10 s (70 irreducible k-points) to 63 s (2,940 irreducible k-points) on 4 vCPUs (AMD EPYC), summing to 1.9 min.", "Together these used 83 vCPU-minutes."]}}